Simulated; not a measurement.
{"material": "amorphous SiO₂/largely crystalline HfO₂ with an oxide layer of 75% Ba and 25% Ti", "family": "dipole layers between amorphous silica and largely crystalline hafnia", "design": {"dopant": "Ba", "codopant": "Ti", "share": 25}, "added_cations_1e14_per_cm2": {"Ba": 5.44, "Ti": 1.81}, "method": "Learned potentials made this structure. NEP89 quenched the two films, and PET-MAD relaxed them, and then, with every mass set to 25 u, melted the middle of the stack at 5000 K, held it at 3200 K for 4.5 ps, cooled it to 1400 K in 9 ps and then to 100 K, and relaxed it. r²SCAN at 500 eV (PAW, Γ point, dipole correction) then relaxed it for up to 12 steps, towards 0.12 eV/Å. Atoms tagged 0 stayed where the potentials put them, and those tagged 2 moved as one body. The undoped stacks' and crystalline oxides' values were calculated beforehand in the DFT code, with the same PAW files. A threshold shift is the vacuum step of a blank, which is the same stack with a layer of HfO₂, less this stack's.", "check_against_measurements": "This method missed its check: for six elements, differences between mean shifts were 0.32 V off, where 0.25 was allowed and predicting no change gives 0.44. That supports a large change's direction, and not its size. The other quantities are unchecked. No measured shift was compared for Ba. Measured with Ti alone, in other stacks: about +0.25 V for 1 nm of its oxide (Maeng et al., Applied Physics Letters 96, 082905, 2010).", "limits": "There is no silicon channel, gate metal or fixed charge, and the layer was put at the interface by hand. The potentials have no explicit long-range electrostatics. PET-MAD's energies favour large dipoles more than r²SCAN's do, so it probably exaggerates differences between layers. The slab's free faces can set its gap. The melt's height is fixed by an assumed volume for each oxide, which the added thickness mostly repeats.", "note": "This is one small glass. Its step scatters from glass to glass by 0.6 to 1.2 V, depending on the layer, so only the mean of many is a prediction. A state's shares are as the DFT code divides it among the atoms, and another division would give other shares.", "zero_of_the_shifts": "The blank only adds HfO₂ to HfO₂, which should shift nothing, yet its vacuum step lies 0.26 ± 0.05 V from that of the stack with no layer, for an unknown cause. So the zero of these shifts is unsure by about that much, and those from the blank were mostly more negative than the measured ones.", "threshold_shift_of_all_cells_V": {"mean": -1.033, "standard_error": 0.081, "cells": 127, "mean_from_the_stack_with_no_layer": -0.768}, "r2SCAN": {"vacuum_step_hafnia_less_silica_eV": -0.948, "slab_gap_eV": 4.222, "highest_filled_state_shares": {"O": 0.94, "Si": 0.01, "Hf": 0.01, "Ba": 0.02, "Ti": 0.02}, "lowest_empty_state_shares": {"O": 0.4, "Si": 0.01, "Hf": 0.16, "Ba": 0.1, "Ti": 0.33}, "threshold_shift_V": -0.059, "largest_force_left_eV_per_angstrom": 0.061, "dopants": {"Ba": {"effective_coordination_number": 5.75, "oxygen_bond_angstrom": 2.755, "share_of_its_oxygens_on_Si": 0.4, "share_of_its_oxygens_on_Hf": 0.48}, "Ti": {"effective_coordination_number": 3.75, "oxygen_bond_angstrom": 1.83, "share_of_its_oxygens_on_Si": 0.12, "share_of_its_oxygens_on_Hf": 0.5}}, "Si_O_Si_bridges": 45, "oxygens_on_one_Si": 6, "O_O_bonds": 0}, "structure_from_the_learned_potentials": {"cell_angstrom": [10.5, 10.5, 30.0], "elements": "O Si O Si O O O O O O Si O Si O O O O Si O Si O O O Si O O Si O O O O Si Si Si O O Si O Si O O O O O O O Si Si Si O Si O Si Si O Si O O O O Si O Si Si O O O O O O Si O O Hf O O Hf Hf Hf Hf O Hf O O Hf O Hf Hf Hf Hf O Hf O O O Hf O O Hf Hf O O O O O O O O O O O Hf Hf O O O O O Hf O Hf Hf O Hf Hf O O O Hf O O O O O O O Hf O O O O O O O O O O O Ba O O Ba Ba O O Ba Ti Ti Ba O O Ba", "tags": "011100111010010010100100011001100000111000110001110100000111101111111011211212222112122221111221122112222122121211212221211211122221121111121211111111111111111111", "positions_angstrom": [[3.092, 1.121, 7.831], [1.046, 7.898, 13.24], [6.536, 5.608, 12.334], [6.912, 0.022, 10.808], [2.183, 6.984, 6.039], [3.866, 6.94, 8.08], [1.673, 2.45, 9.515], [10.261, 8.469, 9.962], [1.677, 8.533, 11.826], [9.058, 6.115, 8.749], [0.848, 9.41, 10.749], [5.565, 9.463, 7.672], [1.804, 0.98, 8.796], [1.501, 6.293, 13.114], [3.583, 2.873, 6.016], [0.832, 9.074, 6.678], [9.442, 2.003, 10.478], [8.568, 6.41, 7.238], [1.888, 10.175, 9.752], [7.041, 9.083, 8.234], [3.903, 4.361, 8.314], [7.746, 3.605, 13.527], [1.005, 6.893, 8.351], [4.42, 4.039, 6.799], [9.868, 6.897, 6.349], [4.832, 7.516, 12.882], [6.941, 4.037, 12.201], [9.535, 0.22, 5.67], [8.294, 2.97, 8.299], [0.024, 6.076, 10.876], [4.902, 6.165, 10.417], [8.001, 0.454, 6.202], [0.483, 0.132, 6.404], [3.167, 1.306, 6.225], [6.786, 10.088, 5.465], [8.024, 4.979, 6.616], [4.158, 3.306, 12.631], [5.71, 3.023, 12.25], [9.321, 3.459, 13.864], [7.524, 7.674, 7.48], [7.779, 2.079, 6.024], [0.487, 0.898, 7.851], [7.156, 9.182, 9.838], [9.911, 4.828, 13.197], [7.997, 10.326, 7.732], [5.934, 3.531, 7.006], [3.774, 6.914, 6.436], [8.063, 2.567, 9.836], [2.25, 3.607, 10.498], [1.9, 8.623, 14.433], [7.532, 3.424, 6.948], [4.04, 4.95, 12.73], [3.947, 5.738, 9.187], [5.308, 9.598, 6.075], [4.627, 8.132, 5.724], [0.841, 7.464, 6.827], [4.285, 0.281, 5.658], [6.934, 1.398, 9.935], [5.71, 10.176, 11.73], [8.222, 0.154, 11.846], [9.543, 1.112, 11.823], [4.343, 5.45, 5.971], [10.329, 6.87, 9.503], [4.971, 6.154, 12.101], [7.686, 3.839, 10.773], [1.186, 3.904, 11.694], [3.458, 2.836, 11.235], [2.594, 5.157, 10.032], [9.733, 2.011, 13.164], [1.712, 0.873, 5.593], [0.582, 5.31, 12.188], [0.281, 0.109, 11.682], [3.709, 3.03, 22.529], [6.494, 8.228, 19.005], [2.566, 4.798, 20.802], [8.909, 8.276, 24.483], [1.297, 8.257, 19.216], [10.206, 3.025, 24.111], [2.295, 8.278, 23.01], [4.958, 3.026, 24.113], [6.43, 10.026, 22.721], [6.429, 1.29, 19.089], [0.087, 9.909, 18.861], [8.958, 6.525, 22.526], [9.134, 9.983, 20.323], [8.909, 1.278, 24.483], [10.206, 6.525, 24.111], [10.207, 10.025, 24.112], [7.543, 1.276, 23.008], [1.486, 4.959, 18.899], [2.583, 8.254, 20.905], [3.815, 3.032, 20.397], [6.133, 1.252, 17.074], [8.958, 10.024, 22.526], [3.66, 8.278, 24.487], [6.459, 4.759, 19.316], [3.84, 10.048, 15.903], [3.66, 4.782, 24.487], [2.294, 4.779, 23.012], [3.996, 6.516, 20.456], [2.695, 6.618, 18.925], [0.85, 4.776, 24.534], [3.66, 1.279, 24.486], [8.909, 4.777, 24.484], [1.181, 6.528, 22.722], [2.311, 2.96, 18.91], [8.96, 3.026, 22.525], [6.103, 8.275, 24.531], [10.264, 1.494, 20.108], [6.431, 3.025, 22.722], [1.437, 0.946, 16.955], [4.957, 10.025, 24.112], [1.413, 1.027, 18.999], [10.307, 8.215, 20.656], [6.102, 1.275, 24.534], [7.814, 6.444, 18.844], [1.18, 3.026, 22.724], [1.181, 10.028, 22.723], [7.544, 4.776, 23.008], [7.789, 1.236, 20.856], [2.293, 1.277, 23.012], [9.204, 6.498, 20.3], [2.648, 9.929, 18.978], [7.543, 8.276, 23.008], [4.0, 9.999, 20.441], [5.104, 4.75, 20.79], [5.314, 10.021, 18.846], [3.709, 10.027, 22.528], [4.957, 6.525, 24.112], [6.43, 6.525, 22.721], [3.709, 6.529, 22.527], [7.81, 4.8, 20.89], [7.817, 10.088, 18.798], [0.851, 8.276, 24.535], [7.751, 3.045, 18.874], [5.155, 3.19, 18.786], [9.024, 3.004, 20.445], [1.758, 4.93, 16.963], [0.107, 6.574, 18.742], [0.851, 1.275, 24.535], [5.124, 8.228, 20.564], [6.102, 4.775, 24.533], [7.821, 8.279, 20.751], [2.539, 1.243, 20.848], [9.593, 3.474, 15.417], [10.271, 4.526, 20.054], [1.539, 8.236, 17.121], [6.57, 10.086, 14.959], [3.716, 7.095, 16.342], [3.669, 2.496, 13.898], [6.014, 8.3, 17.017], [8.693, 1.113, 16.189], [3.803, 10.185, 13.156], [5.036, 1.335, 20.579], [5.31, 6.369, 18.797], [10.294, 6.126, 15.941], [5.583, 10.04, 16.42], [1.343, 9.691, 16.061], [3.52, 2.482, 16.418], [9.972, 7.887, 13.429], [10.183, 9.684, 15.699], [7.417, 8.379, 13.257]]}, "structure_after_r2SCAN": {"cell_angstrom": [10.5, 10.5, 30.0], "elements": "O Si O Si O O O O O O Si O Si O O O O Si O Si O O O Si O O Si O O O O Si Si Si O O Si O Si O O O O O O O Si Si Si O Si O Si Si O Si O O O O Si O Si Si O O O O O O Si O O Hf O O Hf Hf Hf Hf O Hf O O Hf O Hf Hf Hf Hf O Hf O O O Hf O O Hf Hf O O O O O O O O O O O Hf Hf O O O O O Hf O Hf Hf O Hf Hf O O O Hf O O O O O O O Hf O O O O O O O O O O O Ba O O Ba Ba O O Ba Ti Ti Ba O O Ba", "tags": "011100111010010010100100011001100000111000110001110100000111101111111011211212222112122221111221122112222122121211212221211211122221121111121211111111111111111111", "positions_angstrom": [[3.092, 1.121, 7.831], [1.011, 7.743, 13.084], [6.523, 5.504, 12.332], [6.881, -0.007, 10.779], [2.183, 6.984, 6.039], [3.866, 6.94, 8.08], [1.652, 2.457, 9.471], [10.232, 8.409, 9.951], [1.695, 8.401, 11.704], [9.058, 6.115, 8.749], [0.846, 9.339, 10.701], [5.565, 9.463, 7.672], [1.804, 0.98, 8.796], [1.54, 6.168, 13.038], [3.583, 2.873, 6.016], [0.832, 9.074, 6.678], [9.454, 1.891, 10.432], [8.568, 6.41, 7.238], [1.869, 10.156, 9.729], [7.041, 9.083, 8.234], [3.903, 4.361, 8.314], [7.765, 3.542, 13.534], [1.005, 6.893, 8.351], [4.42, 4.039, 6.799], [9.868, 6.897, 6.349], [4.782, 7.377, 12.889], [6.958, 3.941, 12.202], [9.535, 0.22, 5.67], [8.294, 2.97, 8.299], [0.018, 5.942, 10.838], [4.919, 6.1, 10.416], [8.001, 0.454, 6.202], [0.483, 0.132, 6.404], [3.167, 1.306, 6.225], [6.786, 10.088, 5.465], [8.024, 4.979, 6.616], [4.173, 3.166, 12.511], [5.751, 2.9, 12.26], [9.331, 3.308, 13.86], [7.524, 7.674, 7.48], [7.779, 2.079, 6.024], [0.487, 0.898, 7.851], [7.172, 9.149, 9.829], [9.977, 4.658, 13.204], [7.997, 10.326, 7.732], [5.934, 3.531, 7.006], [3.774, 6.914, 6.436], [8.081, 2.508, 9.819], [2.289, 3.601, 10.425], [1.793, 8.502, 14.288], [7.532, 3.424, 6.948], [4.047, 4.805, 12.711], [3.947, 5.738, 9.187], [5.308, 9.598, 6.075], [4.627, 8.132, 5.724], [0.841, 7.464, 6.827], [4.285, 0.281, 5.658], [6.928, 1.364, 9.901], [5.648, 10.13, 11.638], [8.181, 0.1, 11.828], [9.533, 1.006, 11.782], [4.343, 5.45, 5.971], [10.336, 6.813, 9.505], [4.954, 6.028, 12.097], [7.73, 3.761, 10.79], [1.259, 3.801, 11.665], [3.581, 2.854, 11.026], [2.576, 5.178, 10.003], [9.728, 1.886, 13.127], [1.712, 0.873, 5.593], [0.595, 5.178, 12.151], [0.261, -0.014, 11.682], [3.5, 2.6, 22.267], [6.296, 7.802, 18.744], [2.364, 4.392, 20.532], [8.701, 7.846, 24.222], [1.1, 7.847, 18.969], [9.998, 2.595, 23.85], [2.086, 7.848, 22.749], [4.75, 2.596, 23.851], [6.221, 9.596, 22.46], [6.233, 0.88, 18.879], [-0.106, 9.5, 18.619], [8.75, 6.095, 22.264], [8.928, 9.56, 20.064], [8.7, 0.848, 24.222], [9.998, 6.095, 23.85], [9.999, 9.595, 23.851], [7.335, 0.846, 22.746], [1.299, 4.557, 18.634], [2.383, 7.842, 20.648], [3.613, 2.619, 20.146], [6.012, 0.899, 16.871], [8.75, 9.595, 22.264], [3.452, 7.849, 24.225], [6.251, 4.339, 19.06], [3.678, 9.798, 15.788], [3.451, 4.352, 24.226], [2.085, 4.349, 22.75], [3.796, 6.101, 20.196], [2.498, 6.226, 18.669], [0.642, 4.346, 24.272], [3.451, 0.849, 24.224], [8.701, 4.347, 24.222], [0.973, 6.098, 22.461], [2.108, 2.55, 18.671], [8.751, 2.596, 22.263], [5.894, 7.845, 24.27], [10.044, 1.076, 19.863], [6.223, 2.595, 22.461], [1.178, 0.628, 16.744], [4.749, 9.595, 23.851], [1.202, 0.63, 18.787], [10.1, 7.789, 20.396], [5.894, 0.846, 24.272], [7.622, 6.027, 18.574], [0.972, 2.596, 22.462], [0.972, 9.598, 22.462], [7.336, 4.346, 22.746], [7.58, 0.815, 20.6], [2.085, 0.847, 22.75], [8.998, 6.075, 20.038], [2.444, 9.529, 18.712], [7.335, 7.846, 22.747], [3.793, 9.581, 20.179], [4.907, 4.333, 20.539], [5.126, 9.621, 18.596], [3.5, 9.597, 22.266], [4.749, 6.095, 23.85], [6.221, 6.095, 22.459], [3.501, 6.099, 22.266], [7.605, 4.381, 20.628], [7.628, 9.66, 18.541], [0.643, 7.846, 24.274], [7.56, 2.629, 18.618], [4.948, 2.771, 18.545], [8.824, 2.599, 20.191], [1.646, 4.564, 16.715], [-0.085, 6.161, 18.487], [0.643, 0.845, 24.274], [4.919, 7.811, 20.293], [5.894, 4.345, 24.272], [7.616, 7.849, 20.489], [2.326, 0.821, 20.598], [9.548, 3.26, 15.416], [10.066, 4.103, 19.777], [1.32, 7.846, 16.866], [6.342, 9.808, 14.738], [3.527, 6.741, 16.053], [3.583, 2.28, 13.679], [5.844, 7.918, 16.76], [8.543, 0.862, 16.05], [3.776, 10.003, 13.109], [4.817, 0.921, 20.344], [5.108, 5.947, 18.528], [10.104, 5.968, 15.804], [5.417, 9.708, 16.244], [1.099, 9.385, 15.903], [3.247, 2.22, 16.193], [9.938, 7.674, 13.182], [9.94, 9.335, 15.498], [7.393, 8.235, 13.092]]}, "run_times": ["melt and quench of 2 cells with the learned potential PET-MAD, 64 runs (162 atoms): 2,388 to 5,431 s each on 4 vCPUs (AMD EPYC, Intel Xeon).", "r²SCAN relaxation, 127 runs (162 atoms): 102 to 823 s each on 16 vCPUs (AMD EPYC, Intel Xeon).", "HSE06 single point, 4 runs (162 atoms): 502 to 1,070 s each on 16 vCPUs (AMD EPYC, Intel Xeon)."]}